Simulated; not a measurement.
{"formula": "CoAl12", "space_group": "Im-3", "property": "orbital make-up of the electronic states", "method": {"name": "r²SCAN, with Löwdin's projections of the states", "program": "our DFT code", "known_error": "In our tests on 61 crystals, our DFT code and VASP agreed within 0.05 eV on a centre and 1 point on a share nine times in ten, but another choice of orbitals often changes a share by 10 to 60% of itself, and typically moves a centre by 0.1 eV, or by 0.3 for an early metal's d and 0.7 for a metal's p."}, "notes": ["Our DFT code projects the states on free atoms' orbitals, made orthogonal by Löwdin's method, and our own script averages over energy, so counts and shares are approximate.", "A shell's centre is the mean energy of the middle 80% of its filled states, over all its element's atoms, and its marks are the means around their 10% and 90% points. Its count includes its share of the bonds, so a formally empty shell has one too.", "Energies are from the Fermi level, and states are counted down to −12 eV, or −17 for Al 3p. A shell may have gaps between its marks, so its centre is a mean and needn't be a level. Weight in a distant band can pull a mark far out, and the centre too.", "Densities of states are of both spins, and are converged to about 5%, except beside narrow peaks and in dips. Those at the Fermi level are averaged over about 0.1 eV, so beside a steep edge they take in its tail.", "The rest of the states lies in shells that aren't named, such as most elements' outer s, or in no orbital, as between the atoms. Most metals' empty p shells aren't projected on, so their neighbours' counts and shares take in part of that weight.", "The remaining notes are on the crystal's structure and ground state.", "r²SCAN puts the magnetic metals Cr, Fe and Co too low in energy beside many of their compounds, so one that has been made can seem unstable, most of all where that element is among its competing phases."], "structure": {"cell": {"a": 7.417}, "sites": [["Co", "2a", 0, 0, 0], ["Al", "24g", 0, 0.1873, 0.3053]], "relaxed_in": "r²SCAN", "starting_structure": "a guess, made by putting other elements into another crystal's structure, and relaxing or resizing it with learned potentials"}, "values": {"filled_shells": {"Co 3d": {"electrons_per_atom": 8.0, "centre_eV": -2.27, "lower_mark_eV": -3.9, "upper_mark_eV": -1.0}, "Al 3p": {"electrons_per_atom": 2.1, "centre_eV": -4.47, "lower_mark_eV": -9.0, "upper_mark_eV": -1.1}}, "states_at_the_fermi_level_per_eV_per_atom": 0.4, "mean_states_per_eV_per_atom_in_ranges_from_the_fermi_level": {"−1.5 to 0 eV": 0.35, "−0.3 to 0 eV": 0.33, "0 to 0.3 eV": 0.41, "0 to 1.5 eV": 0.43}, "shares_at_the_fermi_level_percent": {"Al 3p": 51, "Co 3d": 18, "the rest": 31}, "states_at_the_fermi_level_per_eV_per_atom_of_its_element": {"Co 3d": 0.94, "Al 3p": 0.22}}, "ground_state": {"method": "r²SCAN", "program": "our DFT code", "energy_above_hull_meV_per_atom": 67, "magnetic_order": "none"}, "notes_on_the_results": {"notes": ["Within 1.5 eV of the Fermi level the density of states, per eV and atom and averaged over about 0.1 eV, is highest (0.57) at −1.45 eV. Within 1.5 eV of the Fermi level it is lowest (0.23) at −0.55 eV."]}, "run_times": {"this_property": ["Our DFT code, r²SCAN single point with density of states (13 atoms, 7×7×7 k-mesh, 13×13×13 k-mesh for the density of states): 7 s on 16 vCPUs (AMD EPYC)."]}}